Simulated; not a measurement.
{"formula": "Na2AgRhO4", "space_group": "P2/m", "property": "altermagnetism and spin splitting", "method": {"name": "r²SCAN", "program": "dft", "known_error": "Its classing of a given order agreed with a second analysis for all 137 antiferromagnets in our tests, so it is as sure as the calculated order and structure."}, "notes": ["These values belong to the calculated collinear order, which may well not be the real one, and another order would have others.", "The remaining notes are on the crystal's structure and ground state.", "Without a U, r²SCAN can turn an insulating oxide or halide with moments into a metal.", "r²SCAN can give a metal moments that are too large, or that the real one lacks, and can choose the wrong order."], "caution": "The crystal's structure or ground state is in some doubt; see the notes after the results.", "values": {"is_altermagnet": false, "largest_spin_moment_within_a_sphere_μB": 0.43}, "structure": {"cell": {"a": 5.707, "b": 3.096, "c": 6.091, "beta": 117.74}, "sites": [["Na", "1a", 0, 0, 0], ["Na", "1h", 0.5, 0.5, 0.5], ["Ag", "1c", 0, 0, 0.5], ["Rh", "1e", 0.5, 0.5, 0], ["O", "2m", 0.4574, 0, 0.1937], ["O", "2n", 0.1106, 0.5, 0.7712]], "relaxed_in": "r²SCAN", "starting_structure": "a calculated one from the Alexandria database"}, "ground_state": {"method": "r²SCAN", "program": "dft", "energy_above_hull_meV_per_atom": 27, "magnetic_order": "antiferromagnetic", "kind_of_order_is_decided_in_this_method": false}, "notes_on_the_results": {"notes": ["In the calculated order, spins are parallel out to 3.42 Å, and opposed in all of the Ag–Rh pairs at 5.28 Å and in none at 5.56 Å. The real crystal's pattern can be another.", "It isn't an altermagnet, since a translation takes one spin's atoms to the other's, which makes the two spins' bands the same at every k-point. None of the orders that were searched is one.", "The remaining notes are on the crystal's structure and ground state.", "The magnetic order is undecided, since the lowest states are too close to rank with confidence.", "The ground state leaves out spin–orbit coupling, which is strong on Rh, and can change or remove the moments, and with them the order and any gap."]}}